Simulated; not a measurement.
{"formula": "Bi4Se3", "space_group": "R-3m", "property": "phonon-limited electrical resistivity", "method": {"name": "An attempt at harmonic phonons and their coupling to the electrons by linear response in r²SCAN, without spin–orbit coupling, and then at the Boltzmann equation, whose result our own script scales to the converged plasma energy", "program": "dft"}, "notes": ["The DFT code relaxed the crystal again in r²SCAN, where its volume is 3.5% larger and its cell's proportions change by 3%. Linear response gave its harmonic phonons and their coupling to the electrons, on a mesh that stands for a supercell 17 Å wide. The electrons' smearing of 0.4 eV, with which the phonons were calculated, can hide a weak charge-density wave. For the sums over the Fermi surface, the phonons and their coupling were interpolated onto a much denser mesh.", "Spin–orbit coupling is left out, which may matter with Bi.", "The second relaxation and the linear response have no dispersion forces."], "caution": "Some of these results are doubtful; see the notes after them.", "structure": {"cell": {"a": 4.269, "c": 40.779}, "sites": [["Bi", "6c", 0, 0, 0.1456], ["Bi", "6c", 0, 0, 0.2879], ["Se", "3a", 0, 0, 0], ["Se", "6c", 0, 0, 0.4156]], "relaxed_in": "r²SCAN+rVV10", "starting_structure": "a measured one from the Crystallography Open Database"}, "values": {"resistivity_300K_microohm_cm": null}, "ground_state": {"method": "r²SCAN+rVV10", "program": "dft", "energy_above_hull_meV_per_atom": 5, "magnetic_order": "none"}, "notes_on_the_results": {"notes": ["No value is given. It is a semimetal or a poor metal, with a plasma energy of 0.7 eV in r²SCAN, whose few carriers depend too much on the functional and the mesh.", "Its Fermi surface has features that are too fine for the mesh. The run's numbers follow all the same. They may be far off.", "By the Boltzmann equation, phonons give a perfect crystal 153 μΩ cm at 300 K, as the inverse of its mean conductivity. It is 122 in the plane of a and b, and 303 along c.", "Carriers, in r²SCAN: a plasma energy of 0.65 eV, 0.05 states per eV per atom at the Fermi level, and a root mean square speed of 0.33 × 10⁶ m/s. The plasma energy is a root mean square over directions. It is 0.731 in the plane of a and b, and 0.451 along c.", "Scattering: λ = 0.11, and λ_tr = 0.08 with each collision counted by how much it turns the current. Half of λ_tr comes from phonons under 11.7 meV. The lifetime, by Drude's formula, is 75.6 fs.", "In μΩ cm, the resistivity is 1207 λ_tr over the square of the plasma energy in eV, times 0.99 for how fully 300 K excites the phonons, and times 0.70 for the rest: the current favours the states that scatter least, and the bands change within kT of the Fermi level. With only the temperature and the phonons' excitation changed, as in Ziman's formula, it rises by 0.343% per K at 300 K, and falls to 32 μΩ cm at 77 K, where that formula errs high. Half of the resistivity at 77 K comes from phonons under 7.8 meV.", "The mean free path, weighted by the current, is 41.2 nm. A square wire 8 nm wide along the best of three directions at right angles would have 586 μΩ cm, if its walls scatter every electron diffusely. Wires in other directions may differ: in our two tests on cubic metals, they gave up to 7% more in NiAl, and about twice as much in ReO₃.", "By Drude's formula, the resistivity is scaled from the plasma energy on the Fermi surface's mesh to the converged one. The mean free path isn't scaled, and its change with the mesh isn't given. With an eighth of the points on the mesh for the Fermi surface, the resistivity comes out 41% higher, and changes by up to 48% along single directions, and the wire's differs by 16%. That is usually mostly the coarser mesh's own error, and no error bar. The density of states on the mesh for the Fermi surface is 7% above the converged one, so λ is probably about as much too high. The figure that is given for the states at the Fermi level is the converged one, and not the mesh's. The phonons' own mesh wasn't refined. At q = (0, 0, 1.5) and q = (0.5, 0, 0.5) in the reciprocal axes of the cell that is given, where a distortion would double the primitive cell, the phonons are merely interpolated, so an instability there could be missed. The usual correction of the interpolated phonons, from the Fermi surface's mesh, couldn't be had, so they are interpolated plainly, which can put λ a fifth or more off.", "The remaining notes are on the crystal's structure and ground state.", "The ground state's bands, in r²SCAN+rVV10, touch or overlap only slightly, and that functional can close a real gap."], "on_the_method": {"known_error": "In our tests it gave 0.35 to 1.6 times the measured resistivities of 37 compounds, and typically 0.85 times. Those runs had passed the checks that this one failed."}}, "run_times": {"this_property": ["r²SCAN single point (7 atoms, 64 k-points): 5 s on 4 vCPUs (AMD EPYC).", "r²SCAN relaxation, 2 runs (7 atoms): 14 s (100 k-points, 8 steps) and 16 s (196 k-points, 6 steps) on 4 vCPUs (AMD EPYC).", "r²SCAN relaxation (7 atoms, 432 k-points, 4 steps): 10 s on 16 vCPUs (AMD EPYC).", "r²SCAN DFPT electron–phonon coupling with its ground state, Boltzmann resistivity and Eliashberg equations (7 atoms, 128 k-points, 16-point q-mesh, 3,456-point fine k- and q-mesh): 65 min on 60 vCPUs (Intel Xeon).", "Together these used 65 vCPU-hours."]}}